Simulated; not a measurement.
{"conductor": "IrAl (CsCl type)", "space_group": "Pm-3m (221)", "shape": "a free-standing (110) film", "atoms_in_the_bare_cut's_repeat": "Al3Ir3", "cover_on_the_upper_face": "F", "nominal_thickness_nm_at_r²SCAN's_lattice": 0.64, "series": ["The (110) films of IrAl (CsCl type), with F on the upper face", "Covers on the 0.64 nm (110) film of IrAl (CsCl type)"], "about": "The ballistic conductance counts the channels that are open along the current, with the atoms at rest. It's the most that this perfect periodic structure could pass, with ideal contacts, and isn't a resistivity: a real line conducts far less once it's longer than a mean free path, and roughness can scatter its surface's states most.", "method": "Plane-wave PAW DFT in VASP, in r²SCAN, PBEsol, RPBE and PBEsol+SOC, at 450 eV, with the datasets F, Al and Ir, about 13 Å of vacuum and no dipole correction. The structure is r²SCAN's, and in PBEsol and RPBE it's scaled evenly to that method's own bulk volume, without being relaxed again. PBEsol+SOC adds spin–orbit coupling to PBEsol's converged potential, without further self-consistency. The self-consistent run, which gives the work function, has a Gaussian smearing of 0.06 eV, and k-points that span 60 Å or more. In its fixed potential we took the bands and their slopes at 1002 k-points in r²SCAN, on a mesh that is 2 times as fine near the Fermi level. Our own script then continued each level linearly across its cell of that mesh, found the chemical potential at 300 K, and averaged the number of open channels over the electrons' energies. The bulk's values are calculated likewise, along the same direction. The nominal thickness is that of a layer that holds the conductor's atoms at the bulk's mean volume for an atom. The adsorption energy is over the bare film and half of a molecule of F2, at 0 K and with no zero-point energy, so a negative one binds. 1 fΩ m² is 10⁻¹⁵ Ω m², and one quantum is 77.5 µS.", "structure_found_by": "It's a flat cut through the crystal. It keeps r²SCAN's bulk lattice along its plane, in the shortest repeat. PBEsol relaxed all its atoms, both as cut and from a shaken start with no symmetry. The shaken one ended no lower, to within 4 meV, so r²SCAN then relaxed the other. Longer repeats and other packings weren't searched, so it needn't be the lowest form, and a real film might reconstruct or break up. One F atom in each repeat was then set on the upper face at 6 places in turn, and the whole film was shaken and relaxed in PBEsol. Those ended up to 0.21 eV apart, and r²SCAN relaxed the lowest, in any symmetry that it nearly had and that cost it no energy. It did the same for the next that was over 0.02 eV higher, and this is the lower of the two. Other coverages, other orders and starts beneath the face weren't tried. The cover has one atom in each repeat of the bare film, or 7.9 per nm². It's perfectly ordered, so it changes the bands but scatters nothing. Its atoms lie 3.0 Å apart, in rows that are 4.2 Å apart and run at 0° to [001] and 90° to [1-10]. r²SCAN's relaxation has 0.1 eV of smearing, and k-points that span 40 Å or more. With those it also tried a start with parallel moments and one with mixed signs. No moment of 0.1 μB stayed that lowers the cell by 3 meV, so the final runs start with no spin.", "tests": "Our sums gave free electrons' exact conductance within 1% in one, two and three dimensions, but they can miscount at a node or a small gap, usually upwards, unless the mesh there is very fine. Several metals' bulk conductances are within about 1% of those that a second code, our DFT code, gave by another method, and CoSi's and CuAl2's within 3%. A finer mesh moved most tested bulks' by at most about 1%. In seven films, of Cu, Ru, Mo, NiAl, MoP, CoSi and NbAs, a cutoff of 600 eV, 5 Å more vacuum, denser k-points or a finer mesh for the bands moved r²SCAN's conductance by at most 1.1%, its excess energy by 0.4% and its work function by 0.03 eV (0.7%). ", "lab_check": "The conductance hasn't been checked against measurements. The work functions missed our check, on 24 clean faces of ten elements, in films of 1.5 nm or more, against Derry, Kern and Worth's recommended values (as arXiv:1902.07811 quotes them). On average r²SCAN's were 0.28 eV (5.9%) off, PBEsol's 0.20 eV (4.2%) and RPBE's 0.41 eV (8.7%), mostly too low, where our mark was 5%. Their changes between faces were 38 to 43% off, against a mark of 35%, though about 89% had the right sign.", "results": {"r²SCAN": {"ballistic_conductance_along": {"[001]": {"in_quanta_of_2e2_over_h_per_nm_of_width": 7.06, "per_area_of_the_cross_section_per_fOhm_m2": 0.862, "the_bulk's_per_fOhm_m2": 0.322, "over_the_bulk's": 2.67, "over_the_bare_film's": 0.806, "quanta_with_the_chemical_potential_shifted_by_eV": {"-0.2": 6.83, "-0.1": 7.18, "+0.1": 6.55, "+0.2": 6.32}, "conductivity_over_the_bulk's_if_all_states_had_one_lifetime": 2.35}, "[1-10]": {"in_quanta_of_2e2_over_h_per_nm_of_width": 3.82, "per_area_of_the_cross_section_per_fOhm_m2": 0.466, "the_bulk's_per_fOhm_m2": 0.306, "over_the_bulk's": 1.52, "over_the_bare_film's": 0.55, "quanta_with_the_chemical_potential_shifted_by_eV": {"-0.2": 4.75, "-0.1": 4.43, "+0.1": 3.07, "+0.2": 2.81}, "conductivity_over_the_bulk's_if_all_states_had_one_lifetime": 0.981}}, "density_of_states_at_the_chemical_potential_per_eV_and_atom_of_the_conductor": 0.446, "the_bulk's_density_of_states": 0.181, "mean_of_the_two_faces'_work_functions_eV": 5.65, "adsorption_energy_eV_per_atom": -3.57}, "PBEsol": {"lengths_scaled_by": 0.9989, "ballistic_conductance_along": {"[001]": {"in_quanta_of_2e2_over_h_per_nm_of_width": 7.05, "per_area_of_the_cross_section_per_fOhm_m2": 0.861, "the_bulk's_per_fOhm_m2": 0.343, "over_the_bulk's": 2.51, "over_the_bare_film's": 0.797, "quanta_with_the_chemical_potential_shifted_by_eV": {"-0.2": 7.06, "-0.1": 7.39, "+0.1": 6.54, "+0.2": 6.34}, "conductivity_over_the_bulk's_if_all_states_had_one_lifetime": 2.09}, "[1-10]": {"in_quanta_of_2e2_over_h_per_nm_of_width": 3.79, "per_area_of_the_cross_section_per_fOhm_m2": 0.463, "the_bulk's_per_fOhm_m2": 0.321, "over_the_bulk's": 1.44, "over_the_bare_film's": 0.535, "quanta_with_the_chemical_potential_shifted_by_eV": {"-0.2": 4.82, "-0.1": 4.4, "+0.1": 3.04, "+0.2": 2.81}, "conductivity_over_the_bulk's_if_all_states_had_one_lifetime": 0.886}}, "density_of_states_at_the_chemical_potential_per_eV_and_atom_of_the_conductor": 0.476, "the_bulk's_density_of_states": 0.194, "mean_of_the_two_faces'_work_functions_eV": 5.64, "adsorption_energy_eV_per_atom": -3.37}, "RPBE": {"lengths_scaled_by": 1.0122, "ballistic_conductance_along": {"[001]": {"in_quanta_of_2e2_over_h_per_nm_of_width": 6.97, "per_area_of_the_cross_section_per_fOhm_m2": 0.84, "the_bulk's_per_fOhm_m2": 0.345, "over_the_bulk's": 2.43, "over_the_bare_film's": 0.806, "quanta_with_the_chemical_potential_shifted_by_eV": {"-0.2": 6.65, "-0.1": 7.08, "+0.1": 6.42, "+0.2": 6.22}, "conductivity_over_the_bulk's_if_all_states_had_one_lifetime": 2.06}, "[1-10]": {"in_quanta_of_2e2_over_h_per_nm_of_width": 3.68, "per_area_of_the_cross_section_per_fOhm_m2": 0.443, "the_bulk's_per_fOhm_m2": 0.321, "over_the_bulk's": 1.38, "over_the_bare_film's": 0.518, "quanta_with_the_chemical_potential_shifted_by_eV": {"-0.2": 4.74, "-0.1": 4.36, "+0.1": 2.92, "+0.2": 2.74}, "conductivity_over_the_bulk's_if_all_states_had_one_lifetime": 0.853}}, "density_of_states_at_the_chemical_potential_per_eV_and_atom_of_the_conductor": 0.501, "the_bulk's_density_of_states": 0.21, "mean_of_the_two_faces'_work_functions_eV": 5.47, "adsorption_energy_eV_per_atom": -3.14}, "PBEsol+SOC": {"lengths_scaled_by": 0.9989, "ballistic_conductance_along": {"[001]": {"in_quanta_of_2e2_over_h_per_nm_of_width": 6.92, "per_area_of_the_cross_section_per_fOhm_m2": 0.845, "the_bulk's_per_fOhm_m2": 0.326, "over_the_bulk's": 2.59, "over_the_bare_film's": 0.809, "quanta_with_the_chemical_potential_shifted_by_eV": {"-0.2": 6.15, "-0.1": 6.77, "+0.1": 6.47, "+0.2": 6.28}, "conductivity_over_the_bulk's_if_all_states_had_one_lifetime": 2.14}, "[1-10]": {"in_quanta_of_2e2_over_h_per_nm_of_width": 3.66, "per_area_of_the_cross_section_per_fOhm_m2": 0.447, "the_bulk's_per_fOhm_m2": 0.307, "over_the_bulk's": 1.46, "over_the_bare_film's": 0.715, "quanta_with_the_chemical_potential_shifted_by_eV": {"-0.2": 4.69, "-0.1": 4.23, "+0.1": 3.04, "+0.2": 2.89}, "conductivity_over_the_bulk's_if_all_states_had_one_lifetime": 0.986}}, "density_of_states_at_the_chemical_potential_per_eV_and_atom_of_the_conductor": 0.475, "the_bulk's_density_of_states": 0.198}}, "agreement_on_the_conductance_per_area": {"[001]": {"range_across_methods_as_percent_of_their_mean": 3, "it_is": "above the bulk's in every method"}, "[1-10]": {"range_across_methods_as_percent_of_their_mean": 5, "it_is": "above the bulk's in every method"}}, "inside_the_film": {"about": "In r²SCAN. The shares of the conductance along [001] weigh each state by its projections on the atoms' spheres, which favour d orbitals.", "layers": 3, "spacings_of_the_top_layers_in_the_bulk_and_here_A": [[2.117, 2.129], [2.117, 2.097]], "the_cover": {"atoms_per_nm2": 7.9, "height_over_the_conductor's_highest_atom_A": 1.36, "bonds_within_1.25_times_its_shortest_A": {"Al": [1.76]}, "percent_of_the_conductance": 2.0}, "percent_of_the_conductance_by_layer_from_the_top": [["AlIr", 31.3], ["AlIr", 29.1], ["AlIr", 37.6]]}, "structure_in_r²SCAN": {"repeat_A": [[2.994, 0.0, 0.0], [0.0, 4.2342, 0.0]], "currents'_directions": {"[001]": [1.0, 0.0, 0.0], "[1-10]": [0.0, 1.0, 0.0]}, "atoms_A": [["Al", 1.395, 1.99, 7.362], ["Ir", -0.106, -0.108, 7.443], ["Al", 1.387, -0.171, 9.453], ["Ir", -0.096, 1.946, 9.547], ["Al", 1.378, 1.906, 11.81], ["Ir", -0.136, -0.314, 11.447], ["F", 2.2, 1.151, 13.175]]}, "run_times": ["r²SCAN relaxation of a bulk crystal, in VASP, 2 runs (2 atoms): 14 to 30 s each on 16 vCPUs (AMD EPYC, Intel Xeon).", "r²SCAN bands of a bulk crystal, in VASP (2 atoms): 259 s on 16 vCPUs (AMD EPYC).", "PBEsol relaxation of a bulk crystal, in VASP, 2 runs (2 atoms): 6 to 9 s each on 16 vCPUs (AMD EPYC, Intel Xeon).", "PBEsol bands of a bulk crystal, in VASP (2 atoms): 107 s on 16 vCPUs (AMD EPYC).", "RPBE relaxation of a bulk crystal, in VASP, 2 runs (2 atoms): 5 to 11 s each on 16 vCPUs (Intel Xeon).", "RPBE bands of a bulk crystal, in VASP (2 atoms): 81 s on 16 vCPUs (AMD EPYC).", "PBEsol bands with spin–orbit coupling of a bulk crystal, in VASP (2 atoms): 202 s on 16 vCPUs (Intel Xeon).", "PBEsol relaxation of a film, in VASP, 10 runs (6 to 7 atoms): 43 to 877 s each on 16 vCPUs (AMD EPYC, Intel Xeon).", "r²SCAN relaxation of a film, in VASP, 3 runs (6 to 7 atoms): 162 to 976 s each on 16 vCPUs (AMD EPYC, Intel Xeon).", "r²SCAN single point of a film, in VASP, 7 runs (6 to 7 atoms): 125 to 709 s each on 16 vCPUs (AMD EPYC, Intel Xeon).", "r²SCAN bands of a film, in VASP, 2 runs (6 to 7 atoms): 980 to 2,608 s each on 16 vCPUs (AMD EPYC, Intel Xeon).", "r²SCAN single point of a bulk crystal, in VASP (2 atoms): 103 s on 16 vCPUs (AMD EPYC).", "PBEsol bands of a film, in VASP, 2 runs (6 to 7 atoms): 415 to 887 s each on 16 vCPUs (AMD EPYC, Intel Xeon).", "PBEsol single point of a bulk crystal, in VASP (2 atoms): 40 s on 16 vCPUs (AMD EPYC).", "RPBE bands of a film, in VASP, 2 runs (6 to 7 atoms): 167 to 1,019 s each on 16 vCPUs (Intel Xeon).", "RPBE single point of a bulk crystal, in VASP (2 atoms): 69 s on 16 vCPUs (AMD EPYC).", "PBEsol bands with spin–orbit coupling of a film, in VASP, 2 runs (6 to 7 atoms): 452 to 1,582 s each on 16 vCPUs (AMD EPYC).", "PBEsol relaxation of a film, in VASP, which ended unfinished (7 atoms): 899 s on 16 vCPUs (AMD EPYC).", "r²SCAN relaxation of a molecule, in VASP, 2 runs (2 atoms): 22 to 31 s each on 16 vCPUs (AMD EPYC).", "r²SCAN single point of a molecule, in VASP (2 atoms): 42 s on 16 vCPUs (AMD EPYC).", "PBEsol single point of a film, in VASP (6 atoms): 87 s on 16 vCPUs (Intel Xeon).", "PBEsol relaxation of a molecule, in VASP, 2 runs (2 atoms): 6 to 47 s each on 16 vCPUs (AMD EPYC).", "PBEsol single point of a molecule, in VASP (2 atoms): 12 s on 16 vCPUs (AMD EPYC).", "RPBE single point of a film, in VASP (6 atoms): 75 s on 16 vCPUs (AMD EPYC).", "RPBE relaxation of a molecule, in VASP, 2 runs (2 atoms): 8 to 17 s each on 16 vCPUs (AMD EPYC).", "RPBE single point of a molecule, in VASP (2 atoms): 12 s on 16 vCPUs (AMD EPYC)."]}